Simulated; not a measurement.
{"formula": "Hf4Fe2Sn5", "space_group": "P2/m", "property": "plasma frequency and Fermi velocity", "method": {"name": "r²SCAN", "program": "The DFT code and BoltzTraP2 26.3.1", "known_error": "In our tests on 28 metals, its plasma frequencies missed the measured ones by 13% in the median and were mostly too high, most of all in the magnets Fe and FeSn, at 1.7 and 2.6 times the measured."}, "notes": ["BoltzTraP2 interpolated the bands from 672 irreducible k-points. The sums over the Fermi surface are at 300 K, without spin–orbit coupling. The plasma frequency is Drude's, unscreened. All electrons are taken to have one mean free path λ, which isn't calculated. Correlations that make electrons heavier are left out.", "These are the figures of the magnetic order that is given, and can change much with that order.", "The remaining notes are on the crystal's structure and ground state.", "r²SCAN puts the magnetic metals Cr, Fe and Co too low in energy beside many of their compounds, so one that has been made can seem unstable, most of all where that element is among its competing phases.", "r²SCAN can give a metal moments that are too large, or that the real one lacks, and can choose the wrong order."], "caution": "The crystal's structure or ground state is in some doubt; see the notes after the results.", "values": {"plasma_frequency_eV": 3.27, "rms_fermi_velocity_1e5_m_per_s": 4.52, "resistivity_times_mean_free_path_1e-16_ohm_m2": 22.1, "lowest_plasma_frequency_eV": 2.5, "highest_plasma_frequency_eV": 4.3, "resistivity_times_mean_free_path_along_best_axis_1e-16_ohm_m2": 13.9, "resistivity_times_mean_free_path_along_worst_axis_1e-16_ohm_m2": 34.5}, "structure": {"cell": {"a": 7.421, "b": 3.284, "c": 9.171, "beta": 92.77}, "sites": [["Hf", "2m", 0.3028, 0, 0.1504], ["Hf", "2m", 0.2983, 0, 0.5641], ["Fe", "2n", 0.4187, 0.5, 0.3617], ["Sn", "1b", 0, 0.5, 0], ["Sn", "2n", 0.0465, 0.5, 0.3368], ["Sn", "2n", 0.3569, 0.5, 0.8563]], "relaxed_in": "r²SCAN", "starting_structure": "a calculated one from the Alexandria database"}, "ground_state": {"method": "r²SCAN", "program": "dft", "energy_above_hull_meV_per_atom": 103, "magnetic_order": "antiferromagnetic"}, "notes_on_the_results": {"notes": ["The plasma frequency is 4.30 eV along b, 2.72 normal to the bc plane and 2.50 along c, with a root mean square of 3.27. On their own k-mesh, these sums have 0.41 states per eV and atom at the Fermi level.", "The resistivity times λ is 13.9 × 10⁻¹⁶ Ω m² along b, 28.4 normal to the bc plane and 34.5 along c, with a harmonic mean of 22.1.", "The remaining notes are on the crystal's structure and ground state.", "Against the structure on which the magnetic orders were first compared, the lowest one's relaxation strains the crystal by up to 1.0% and shifts atoms by up to 0.05 Å."]}, "run_times": {"this_property": ["r²SCAN single point with band energies, 5 runs (11 atoms, 432 k-points, spin-polarised): from 77 s (bands at 253 k-points) to 3.6 min (bands at 672 k-points) on 16 vCPUs, summing to 11 min.", "BoltzTraP2, band interpolation and Boltzmann transport, 3 runs (11 atoms, 14 bands): from 7 s (95 irreducible k-points) to 12 s (672 irreducible k-points) on 4 vCPUs (AMD EPYC), summing to 29 s.", "Together these used 3.1 vCPU-hours."]}}